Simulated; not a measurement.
{"formula": "La3Ni2Ir7", "space_group": "R-3m", "property": "plasma frequency and Fermi velocity", "method": {"name": "r²SCAN", "program": "The DFT code and BoltzTraP2 26.3.1", "known_error": "In our tests on 28 metals, its plasma frequencies missed the measured ones by 13% in the median and were mostly too high, most of all in the magnets Fe and FeSn, at 1.7 and 2.6 times the measured."}, "notes": ["BoltzTraP2 interpolated the bands from 728 irreducible k-points. The sums over the Fermi surface are at 300 K, without spin–orbit coupling. The plasma frequency is Drude's, unscreened. All electrons are taken to have one mean free path λ, which isn't calculated. Correlations that make electrons heavier are left out."], "structure": {"cell": {"a": 5.349, "c": 25.681}, "sites": [["La", "3a", 0, 0, 0], ["La", "6c", 0, 0, 0.14], ["Ni", "6c", 0, 0, 0.333], ["Ir", "3b", 0, 0, 0.5], ["Ir", "18h", 0.1664, 0.8336, 0.2554]], "relaxed_in": "r²SCAN", "starting_structure": "a calculated one from the Alexandria database"}, "values": {"plasma_frequency_eV": 2.84, "rms_fermi_velocity_1e5_m_per_s": 2.36, "resistivity_times_mean_free_path_1e-16_ohm_m2": 15.7, "lowest_plasma_frequency_eV": 2.68, "highest_plasma_frequency_eV": 2.92, "resistivity_times_mean_free_path_along_best_axis_1e-16_ohm_m2": 14.8, "resistivity_times_mean_free_path_along_worst_axis_1e-16_ohm_m2": 17.9}, "ground_state": {"method": "r²SCAN", "program": "dft", "energy_above_hull_meV_per_atom": 4, "magnetic_order": "none"}, "notes_on_the_results": {"notes": ["The plasma frequency is 2.92 eV in the ab plane and 2.68 along c, with a root mean square of 2.84. On their own k-mesh, these sums have 0.98 states per eV and atom at the Fermi level.", "The resistivity times λ is 14.8 × 10⁻¹⁶ Ω m² in the ab plane and 17.9 along c, with a harmonic mean of 15.7."]}, "run_times": {"this_property": ["r²SCAN single point with band energies (12 atoms, 242 k-points, bands at 48 k-points): 25 s on 4 vCPUs (AMD EPYC).", "r²SCAN single point with band energies, 6 runs (12 atoms, 242 k-points): from 13 s (bands at 132 k-points) to 43 s (bands at 728 k-points) on 16 vCPUs (AMD EPYC), summing to 2.7 min.", "BoltzTraP2, band interpolation and Boltzmann transport, 4 runs (12 atoms, 8 bands): from 3 s (48 irreducible k-points) to 5 s (728 irreducible k-points) on 4 vCPUs (AMD EPYC), summing to 14 s.", "Together these used 46 vCPU-minutes."]}}